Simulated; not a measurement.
{"formula": "Ba3La2PuTe6", "space_group": "C2/m", "property": "orbital make-up of the electronic states", "method": {"name": "r²SCAN+rVV10, with Löwdin's projections of the states", "program": "our DFT code", "known_error": "In our tests on 61 crystals, our DFT code and VASP agreed within 0.05 eV on a centre and 1 point on a share nine times in ten, but another choice of orbitals often changes a share by 10 to 60% of itself, and typically moves a centre by 0.1 eV, or by 0.3 for an early metal's d and 0.7 for a metal's p."}, "notes": ["Our DFT code projects the states on free atoms' orbitals, made orthogonal by Löwdin's method, and our own script averages over energy, so counts and shares are approximate.", "A shell's centre is the mean energy of the middle 80% of its filled states, over all its element's atoms, and its marks are the means around their 10% and 90% points. Its count includes its share of the bonds, so a formally empty shell has one too.", "Energies are from the Fermi level, and states are counted down to −12 eV, or −17 for Ba 5p, La 5d, Pu 6d, Te 5s and Te 5p. A shell may have gaps between its marks, so its centre is a mean and needn't be a level. Weight in a distant band can pull a mark far out, and the centre too.", "In reality the 5f states of Pu are much changed by spin–orbit coupling and by correlation, which are left out, so their figures are only a rough guide.", "Densities of states are of both spins, and are converged to about 5%, except beside narrow peaks and in dips. Those at the Fermi level are averaged over about 0.1 eV, so beside a steep edge they take in its tail.", "The rest of the states lies in shells that aren't named, such as most elements' outer s, or in no orbital, as between the atoms. Most metals' empty p shells aren't projected on, so their neighbours' counts and shares take in part of that weight.", "The empty d shell of Ba is projected on for the shares, and not for the counts.", "The d shells of Ba, La and Pu are wide enough to take in part of the neighbours' states, so their weight in the filled states and at the Fermi level can be too high.", "The f shell of La is empty in the free atom, so its count is mixed in from other states, and its weight in the filled states and at the Fermi level depends much on the projection.", "These states are calculated without spin–orbit coupling, which would split Ba 5p and Te 5p.", "The remaining notes are on the crystal's structure and ground state.", "A partly filled 5f shell has several states in r²SCAN, and a calculation can end in one that is up to 0.1 eV per atom above the lowest, with another gap and another ranking of the magnetic orders. In our tests, r²SCAN's volumes for metals with moments on plutonium ran from 6% too small to 10% too large.", "The ground state's moments on plutonium are the spins alone, without the orbital moments that spin–orbit coupling brings. The real moments on plutonium, and their order, may be quite different, and in many such metals they vanish.", "DFT can miss strong correlation in the 5f bands of plutonium, so the real states at the Fermi level may be quite different.", "r²SCAN+rVV10 can give a metal moments that are too large, or that the real one lacks, and can choose the wrong order."], "caution": "The crystal's structure or ground state is in some doubt; see the notes after the results.", "structure": {"cell": {"a": 20.751, "b": 4.686, "c": 9.559, "beta": 104.69}, "sites": [["Ba", "2a", 0, 0, 0], ["Ba", "4i", 0.3329, 0, 0.6658], ["La", "4i", 0.3339, 0, 0.1673], ["Pu", "2c", 0, 0, 0.5], ["Te", "4i", 0.1609, 0, 0.5935], ["Te", "4i", 0.1712, 0, 0.073], ["Te", "4i", 0.4959, 0, 0.2646]], "relaxed_in": "r²SCAN+rVV10", "starting_structure": "a calculated one from the Alexandria database"}, "values": {"filled_shells": {"Ba 5p": {"electrons_per_atom": 6.0, "centre_eV": -14.58, "lower_mark_eV": -14.8, "upper_mark_eV": -13.9}, "La 5d": {"electrons_per_atom": 2.1, "centre_eV": null, "lower_mark_eV": null, "upper_mark_eV": -0.2}, "La 4f": {"electrons_per_atom": 0.2, "centre_eV": -2.52, "lower_mark_eV": -4.6, "upper_mark_eV": -0.1}, "Pu 6d": {"electrons_per_atom": 2.0, "centre_eV": null, "lower_mark_eV": null, "upper_mark_eV": -0.7}, "Pu 5f": {"electrons_per_atom": 5.7, "centre_eV": -0.67, "lower_mark_eV": -1.3, "upper_mark_eV": -0.2}, "Te 5s": {"electrons_per_atom": 1.7, "centre_eV": -11.85, "lower_mark_eV": -12.6, "upper_mark_eV": -11.6}, "Te 5p": {"electrons_per_atom": 4.8, "centre_eV": -3.57, "lower_mark_eV": -4.5, "upper_mark_eV": -2.9}}, "states_at_the_fermi_level_per_eV_per_atom": 0.52, "mean_states_per_eV_per_atom_in_ranges_from_the_fermi_level": {"−1.5 to 0 eV": 0.44, "−0.3 to 0 eV": 0.79, "0 to 0.3 eV": 0.5, "0 to 1.5 eV": 1.92}, "shares_at_the_fermi_level_percent": {"La 5d": 33, "Ba 5d": 23, "Pu 5f": 21, "Pu 6d": 7, "Te 5p": 6, "La 4f": 5, "the rest": 4}, "states_at_the_fermi_level_per_eV_per_atom_of_its_element": {"Ba 5d": 0.48, "La 5d": 1.04, "La 4f": 0.15, "Pu 6d": 0.44, "Pu 5f": 1.35, "Te 5s": 0.002, "Te 5p": 0.062}}, "ground_state": {"method": "r²SCAN+rVV10", "program": "our DFT code", "energy_above_hull_meV_per_atom": 29, "magnetic_order": "ferromagnetic", "kind_of_order_is_decided_in_this_method": false}, "notes_on_the_results": {"notes": ["Part of La 5d lies far down, among the s bands, which pull its lower mark down to −8.8 eV, and can pull its centre too, which comes out at −3.19 eV, so neither is given as a value.", "Part of Pu 6d lies far down, among the s bands, which pull its lower mark down to −11.8 eV, and can pull its centre too, which comes out at −4.40 eV, so neither is given as a value.", "Within 1.5 eV of the Fermi level the density of states, per eV and atom and averaged over about 0.1 eV, is highest (6.32) at +1.20 eV. It stays above half of that from +1.02 to +1.33 eV. Unaveraged, it is under 0.002, as in a gap or a very light band, from about −2.37 to −1.07 eV.", "The remaining notes are on the crystal's structure and ground state.", "The magnetic order is undecided, since the states that were compared may fill their orbitals differently."]}, "run_times": {"this_property": ["Our DFT code, r²SCAN+rVV10 single point with density of states, 2 runs (12 atoms, 256 k-points, 1,575-point k-mesh for the density of states, spin-polarised): 8.2 to 14 min each on 16 vCPUs (Intel Xeon).", "Of these, the runs added for the analysis of the shells (methods run: r²SCAN+rVV10) used 3.8 vCPU-hours.", "Of these, the runs added for the analysis of the Fermi level (methods run: r²SCAN+rVV10) used 2.2 vCPU-hours.", "A calculation may also rest on runs that weren't added for it."]}}